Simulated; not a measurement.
{"formula": "Bi", "space_group": "R-3m", "property": "relaxed structure and ground state", "method": {"name": "r²SCAN+D3", "program": "dft", "in_general": "The crystal is relaxed with density functional theory in a plane-wave PAW code, using r²SCAN+D3, with spin. That is r²SCAN, a meta-GGA functional, with the D3(BJ) correction for dispersion forces. DFT starts from a learned potential's guess (PET-MAD or PET-OMat) where that lies near the starting structure, and from the starting structure too where the guess goes far. A few collinear magnetic orders are tried wherever a moment survives, and the relaxation keeps the starting symmetry unless such an order lowers it. All this is at 0 K, for perfectly ordered crystals, without zero-point energy, spin–orbit coupling or a Hubbard U. D3 adds an attraction between pairs of atoms, whose strength goes by their elements and their numbers of neighbours. It is used with Becke–Johnson damping and without its three-body term. D4 has one, but its pair terms differ too, since they depend on charges and have other fitted numbers. In the binding between layers, chains or molecules, that difference outweighed the triples in about half of 38 crystals that we compared. For some elements the pairs' strength can change abruptly with the number of neighbours, which put steps of up to 75 meV per atom in the energies of their measured crystals as we scaled the cells. Such steps turned up with Cr, Mn, Fe, Co, Ni, Ge, Mo, Tc, Ru, Pd, In, Sn, W, Re, Tl and Pb, though seldom with some of them."}, "values": {"volume_Å3_per_atom": 35.55, "density_g_per_cm3": 9.76, "formation_energy_eV_per_atom": 0.0, "band_gap_eV": 0.0, "magnetic_order": "none"}, "structure": {"cell": {"a": 4.515, "c": 12.082}, "sites": [["Bi", "6c", 0, 0, 0.2333]], "relaxed_in": "r²SCAN+D3", "starting_structure": "a measured one from the Crystallography Open Database", "before_relaxation": {"space_group": "R-3m", "cell": {"a": 4.546, "c": 11.862}, "sites": [["Bi", "6c", 0, 0, 0.2339]]}}, "measured": ["Measured at 298 K: a = 4.546 Å and c = 11.862 Å (Schiferl and Barrett, Journal of Applied Crystallography, 1969; COD 9009658). The relaxed volume is 0.5% larger. In the measured cell, the relaxed fractional coordinates put every atom within 0.01 Å of its measured place."], "notes_on_the_results": {"notes": ["Relaxed Bi: space group R-3m, 2 atoms in the primitive cell, 35.55 Å³ per atom, 9.76 g/cm³", "Neighbours: Bi has 6 Bi (3 at 3.06 and 3 at 3.55 Å) [octahedron, uneven bonds, angles 79 to 95°].", "The strongest bonds, judged by their lengths, form layers, and the shortest contact between those is Bi–Bi at 3.55 Å.", "Formation energy: 0.000 eV per atom, from rhombohedral Bi (space group R-3m).", "Magnetism: no moments survive from a start with parallel spins.", "Band gap (r²SCAN+D3): none, as the valence and conduction bands overlap, by at least 0.33 eV. The density of states at the Fermi level, averaged over about 0.1 eV, is 0.07 per eV per atom."]}, "run_times": {"this_calculation": ["r²SCAN+D3 single point (2 atoms, 5×5×5 k-mesh, spin-polarised): 3 s on 4 vCPUs (AMD EPYC).", "r²SCAN+D3 relaxation (2 atoms, 11×11×11 k-mesh, 9 steps): 32 s on 4 vCPUs (AMD EPYC).", "r²SCAN+D3 relaxation (2 atoms, 15×15×15 k-mesh, 6 steps): 40 s on 16 vCPUs (Intel Xeon).", "r²SCAN+D3 single point with band energies, 4 runs (2 atoms, 9×9×9 k-mesh): from 3 s (bands at 81 k-points) to 13 s (bands at 1,077 k-points) on 4 vCPUs, summing to 31 s.", "s-dftd3, D3 dispersion energies at several volumes (2 atoms): 1 s on 4 vCPUs (Intel Xeon).", "Together these used 15 vCPU-minutes."]}}